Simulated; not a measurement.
{"formula": "Ho12Pt7In", "space_group": "I4/mcm", "property": "Bader charges", "method": {"name": "r²SCAN, with Bader's analysis of the density", "program": "our DFT code", "known_error": "In our tests on ten compounds of lanthanides with 4f in the core, our DFT code's charge on the lanthanide was 0.03 to 0.08 e higher than VASP's, and no other element's differed by more."}, "notes": ["Sites are numbered by element in the order of the structure's list, and are given only where an element's atoms differ by 0.05 e or more.", "A Bader charge is not an oxidation state: in a salt it's usually smaller, and in an alloy it also counts how the atoms share the space.", "Our own script averages the atoms' charges, and gives any maximum of the density on a bond between two like atoms of a non-metal or metalloid to those atoms.", "Electrons between the atoms, as in an electride, count as an atom's unless the density has a maximum there.", "The values leave out spin–orbit coupling.", "The remaining notes are on the crystal's structure and ground state.", "Ho is calculated as trivalent, with its 4f electrons held in the core, so their moment and levels are left out. Its PAW file is pslibrary's, regenerated with an added f projector that was set by agreement with VASP.", "The ground state's values with spin–orbit coupling are our DFT code's without it, plus the changes that VASP finds in r²SCAN, since our DFT code can't add it with our PAW files that hold 4f electrons in the core."], "values": {"mean_charges_e": {"Ho": 1.47, "Pt": -2.28, "In": -1.69}, "charges_of_unlike_sites_e": {"Ho1": 1.4, "Ho2": 1.4, "Ho3": 1.51, "Pt1": -2.23, "Pt2": -2.42, "Pt3": -2.23}, "mean_basin_volumes_Å3": {"Ho": 17.5, "Pt": 31.8, "In": 39.9}}, "structure": {"cell": {"a": 11.492, "c": 14.324}, "sites": [["Ho", "8g", 0, 0.5, 0.1342], ["Ho", "8h", 0.1765, 0.6765, 0], ["Ho", "32m", 0.0736, 0.2073, 0.1454], ["Pt", "4a", 0, 0, 0.25], ["Pt", "8h", 0.3726, 0.8726, 0], ["Pt", "16l", 0.1716, 0.6716, 0.1918], ["In", "4c", 0, 0, 0]], "relaxed_in": "r²SCAN", "starting_structure": "a calculated one from the Materials Project"}, "ground_state": {"method": "r²SCAN", "program": "our DFT code", "energy_above_hull_meV_per_atom": 0, "magnetic_order_without_4f_moments": "none"}, "run_times": {"this_property": ["Our DFT code, r²SCAN single point with Bader charges (40 atoms, 5×5×5 k-mesh): 89 s on 16 vCPUs (Intel Xeon)."]}}